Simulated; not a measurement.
{"formula": "Ti4AlSn", "space_group": "C2/m", "property": "plasma frequency and Fermi velocity", "method": {"name": "r²SCAN", "program": "The DFT code and BoltzTraP2 26.3.1", "known_error": "In our tests on 28 metals, its plasma frequencies missed the measured ones by 13% in the median and were mostly too high, most of all in the magnets Fe and FeSn, at 1.7 and 2.6 times the measured."}, "notes": ["BoltzTraP2 interpolated the bands from 1602 irreducible k-points. The sums over the Fermi surface are at 300 K, without spin–orbit coupling. The plasma frequency is Drude's, unscreened. All electrons are taken to have one mean free path λ, which isn't calculated. Correlations that make electrons heavier are left out."], "values": {"plasma_frequency_eV": 3.43, "rms_fermi_velocity_1e5_m_per_s": 3.77, "resistivity_times_mean_free_path_1e-16_ohm_m2": 17.1, "lowest_plasma_frequency_eV": 1.85, "highest_plasma_frequency_eV": 4.99, "resistivity_times_mean_free_path_along_best_axis_1e-16_ohm_m2": 9.0, "resistivity_times_mean_free_path_along_worst_axis_1e-16_ohm_m2": 55.1}, "structure": {"cell": {"a": 9.911, "b": 3.099, "c": 7.336, "beta": 111.71}, "sites": [["Ti", "4i", 0.3312, 0, 0.6719], ["Ti", "4i", 0.3322, 0, 0.1599], ["Al", "2a", 0, 0, 0], ["Sn", "2c", 0, 0, 0.5]], "relaxed_in": "r²SCAN", "starting_structure": "a calculated one from the Alexandria database"}, "ground_state": {"method": "r²SCAN", "program": "dft", "energy_above_hull_meV_per_atom": 69, "magnetic_order": "none"}, "notes_on_the_results": {"notes": ["The plasma frequency is 4.99 eV along b, 2.64 at 3° from c and 1.85 at 3° from the normal to the bc plane, with a root mean square of 3.43. On their own k-mesh, these sums have 0.55 states per eV and atom at the Fermi level.", "The resistivity times λ is 9.00 × 10⁻¹⁶ Ω m² along b, 21.4 along c and 55.1 normal to the bc plane, with a harmonic mean of 17.1."]}, "run_times": {"this_property": ["r²SCAN single point with band energies, 5 runs (6 atoms, 480 k-points): from 9 s (bands at 209 k-points) to 15 s (bands at 1,602 k-points) on 16 vCPUs (AMD EPYC), summing to 55 s.", "BoltzTraP2, band interpolation and Boltzmann transport, 3 runs (6 atoms): from 4 s (6 bands, 209 irreducible k-points) to 13 s (7 bands, 1,602 irreducible k-points) on 4 vCPUs (AMD EPYC), summing to 23 s.", "Together these used 16 vCPU-minutes."]}}